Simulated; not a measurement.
{"formula": "SrScO(AsO4)", "space_group": "C2/c", "property": "electric field gradients and quadrupole couplings", "method": {"name": "r²SCAN", "program": "dft", "known_error": "In our tests on 74 crystals, 83 quadrupole couplings of various elements lay typically 10% from the measured ones, and within 25% four times in five, though small ones can be far off."}, "notes": ["The gradients are for atoms at rest. Vzz is the tensor's principal value of largest size. A coupling is the size of eQVzz/h, for the isotope's tabulated quadrupole moment Q (Stone, IAEA, INDC(NDS)-0833, 2021). A site's number counts its element's sites in the structure's order.", "The remaining notes are on the crystal's structure and ground state.", "The gap in r²SCAN is typically 20 to 30% too narrow, by our tests."], "caution": "Some of these results are doubtful; see the notes after them.", "structure": {"cell": {"a": 6.966, "b": 9.352, "c": 7.308, "beta": 112.55}, "sites": [["Sr", "4e", 0, 0.3272, 0.25], ["Sc", "4a", 0, 0, 0], ["As", "4e", 0, 0.6804, 0.25], ["O", "4e", 0, 0.0761, 0.25], ["O", "8f", 0.1046, 0.2159, 0.6214], ["O", "8f", 0.1743, 0.4285, 0.9176]], "relaxed_in": "r²SCAN", "starting_structure": "a calculated one from the Alexandria database"}, "values": {"sites": {"Sr": {"Vzz_1e21_V_per_m2": 10.2, "asymmetry": 0.92, "isotope": "87Sr", "quadrupole_coupling_size_MHz": 75.2, "highest_NQR_line_MHz": 11.6}, "Sc": {"Vzz_1e21_V_per_m2": -13.0, "asymmetry": 0.12, "isotope": "45Sc", "quadrupole_coupling_size_MHz": 69.4, "highest_NQR_line_MHz": 14.8}, "As": {"Vzz_1e21_V_per_m2": 1.73, "asymmetry": 0.53, "Vzz_axis": "at 43° to its shortest bond (to O)", "isotope": "75As", "quadrupole_coupling_size_MHz": 13.0, "highest_NQR_line_MHz": 6.78}, "O1": {"Vzz_1e21_V_per_m2": -1.72, "asymmetry": 0.66, "isotope": "17O", "quadrupole_coupling_size_MHz": 1.06, "highest_NQR_line_MHz": 0.297}, "O2": {"Vzz_1e21_V_per_m2": 12.6, "asymmetry": 0.06, "isotope": "17O", "quadrupole_coupling_size_MHz": 7.8, "highest_NQR_line_MHz": 2.34}, "O3": {"Vzz_1e21_V_per_m2": 12.6, "asymmetry": 0.03, "isotope": "17O", "quadrupole_coupling_size_MHz": 7.82, "highest_NQR_line_MHz": 2.35}}}, "ground_state": {"method": "r²SCAN", "program": "dft", "energy_above_hull_meV_per_atom": 30, "magnetic_order": "none"}, "notes_on_the_results": {"notes": ["By Löwdin's projections, As's p orbital along the axis of Vzz holds 0.67 electrons, and the two across it 0.67 each on average. These counts move charge from anions to cations, so they compare only between sites with like neighbours, and to about 0.03 electron. In our tests an imbalance of under 0.2 electron followed the gradient poorly.", "Where the asymmetry is near 1, Vzz's sign and axis say little."]}, "run_times": {"this_property": ["r²SCAN single point with electric field gradients (16 atoms, 175 k-points): 6 s on 16 vCPUs (AMD EPYC).", "r²SCAN single point (16 atoms, 175 k-points): 9 s on 16 vCPUs (AMD EPYC).", "Together these used 4.0 vCPU-minutes."]}}